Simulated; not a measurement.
{"formula": "NdAlH6", "space_group": "R-3m", "property": "phonon spectrum", "method": {"name": "harmonic phonons by finite displacements in r²SCAN", "program": "Our DFT code for the forces and phonopy 4.13 for the interpolation, with our own scripts for the force constants and sums", "known_error": "In our tests of r²SCAN, 11 of 136 crystals with a measured structure had an imaginary mode, and in 7 crystals whose lowest mode was at 20i to 73i cm⁻¹, VASP's lay within 9 cm⁻¹ of it."}, "notes": ["The force constants are from frozen waves at 13 distinct wavevectors, on a superlattice that is at least 16 Å across.", "The LO–TO splitting is from Born charges and ε∞ found by perturbation theory in our DFT code with r²SCAN.", "The zone's boundary is listed only where a wave doubles the cell.", "The dispersion's lines are in the reciprocal axes of the conventional cell, and run from Γ up to the wave that doubles the primitive cell. A point with * is interpolated, which is least sure for the lowest branches, and can make a real mode imaginary. At ζ = 0 the longitudinal modes have their shift for that direction.", "A negative frequency is an imaginary one.", "Wavevectors q are in the reciprocal axes of the conventional cell. After ≡ comes the shortest equivalent one.", "Our tests of these vibrations against measurement had no crystal with a partly filled 4f shell in the core.", "The remaining notes are on the crystal's structure and ground state.", "Nd is calculated as trivalent, with its 4f electrons held in the core, so their moment and levels are left out. Its PAW file is pslibrary's, regenerated with an added f projector that was set by agreement with VASP.", "The gap in r²SCAN is usually too narrow, but the 4f levels that are left out, above all Pr's and Tb's, can really lie inside a wide gap, and make the real one narrower still."], "caution": "Some of these results are doubtful; see the notes after them.", "values": {"has_imaginary_modes": true, "most_imaginary_frequency_cm-1": -143, "most_imaginary_at": "Γ", "highest_frequency_cm-1": 1722, "optical_frequencies_at_gamma_cm-1": [-143, 178, 178, 283, 670, 670, 760, 796, 797, 797, 884, 884, 1009, 1009, 1121, 1419, 1419, 1489, 1489, 1544, 1722], "frequencies_at_zone_boundary_cm-1": {"q = (1/2, 0, 1/2)": [73, 89, 154, 211, 246, 329, 403, 589, 591, 664, 752, 847, 916, 951, 1005, 1011, 1036, 1103, 1347, 1396, 1533, 1539, 1644, 1698], "q = (0, 1/2, 1)": [81, 101, 105, 196, 251, 305, 546, 611, 644, 749, 770, 808, 904, 925, 926, 937, 996, 1147, 1391, 1433, 1506, 1530, 1582, 1711], "q = (0, 0, 3/2) ≡ (0, 1, 1/2)": [124, 124, 142, 246, 246, 320, 475, 508, 508, 676, 879, 879, 920, 920, 986, 1012, 1012, 1045, 1452, 1452, 1462, 1462, 1614, 1703]}, "dispersion_cm-1": {"(ζ, 0, 0)": {"ζ = 0": [-143, 0, 0, 0, 178, 224, 283, 670, 760, 796, 797, 797, 811, 884, 995, 1009, 1009, 1121, 1419, 1489, 1489, 1544, 1590, 1722], "ζ = 3/8*": [61, 70, 104, 185, 226, 301, 351, 668, 699, 740, 777, 791, 860, 907, 978, 989, 1012, 1119, 1398, 1400, 1499, 1589, 1596, 1709], "ζ = 3/4": [91, 102, 111, 219, 241, 317, 445, 626, 653, 699, 833, 835, 885, 926, 934, 960, 998, 1140, 1377, 1396, 1517, 1520, 1625, 1701], "ζ = 9/8*": [95, 108, 108, 227, 241, 320, 412, 609, 632, 716, 845, 852, 884, 928, 928, 964, 987, 1153, 1383, 1386, 1514, 1515, 1627, 1702], "ζ = 3/2": [81, 101, 105, 196, 251, 305, 546, 611, 644, 749, 770, 808, 904, 925, 926, 937, 996, 1147, 1391, 1433, 1506, 1530, 1582, 1711]}, "(ζ, ζ, 0)": {"ζ = 0": [-143, 0, 0, 0, 178, 224, 283, 670, 760, 796, 797, 797, 811, 884, 995, 1009, 1009, 1121, 1419, 1489, 1489, 1544, 1590, 1722], "ζ = 1/6*": [49, 56, 91, 167, 226, 276, 297, 672, 733, 746, 779, 782, 855, 896, 988, 993, 1015, 1119, 1393, 1442, 1483, 1586, 1595, 1712], "ζ = 1/4": [66, 73, 110, 182, 231, 300, 400, 636, 693, 757, 761, 788, 878, 904, 978, 982, 1006, 1125, 1369, 1439, 1483, 1586, 1598, 1708], "ζ = 1/3*": [77, 87, 113, 188, 241, 301, 491, 611, 654, 755, 767, 794, 895, 908, 962, 965, 999, 1135, 1367, 1438, 1488, 1569, 1596, 1708], "ζ = 1/2": [81, 101, 105, 196, 251, 305, 546, 611, 644, 749, 770, 808, 904, 925, 926, 937, 996, 1147, 1391, 1433, 1506, 1530, 1582, 1711]}, "(0, 0, ζ)": {"ζ = 0": [-143, 0, 0, 0, 178, 178, 334, 670, 670, 796, 797, 797, 884, 884, 1009, 1009, 1121, 1176, 1419, 1419, 1489, 1489, 1586, 1722], "ζ = 3/8*": [53, 53, 120, 131, 208, 208, 324, 639, 639, 751, 751, 787, 946, 946, 999, 999, 1060, 1181, 1392, 1392, 1516, 1516, 1604, 1719], "ζ = 3/4": [91, 91, 125, 235, 235, 312, 337, 603, 603, 757, 824, 824, 915, 919, 919, 1000, 1000, 1175, 1367, 1367, 1526, 1526, 1624, 1706], "ζ = 9/8*": [103, 116, 116, 235, 235, 317, 427, 590, 590, 708, 863, 868, 868, 959, 959, 962, 962, 1138, 1394, 1394, 1507, 1507, 1626, 1703], "ζ = 3/2": [124, 124, 142, 246, 246, 320, 475, 508, 508, 676, 879, 879, 920, 920, 986, 1012, 1012, 1045, 1452, 1452, 1462, 1462, 1614, 1703]}}, "density_of_states": {"bin_width_cm-1": 100, "percent_of_modes": [7, 7, 8, 5, 2, 3, 8, 6, 6, 15, 5, 3, 0, 4, 7, 7, 3, 4], "percent_imaginary": "<0.1"}, "mean_frequency_cm-1": null, "zero_point_energy_meV_per_atom": null, "vibrational_entropy_J_per_K_mol_atoms": null, "isochoric_heat_capacity_J_per_K_mol_atoms": null}, "structure": {"cell": {"a": 6.426, "c": 6.185}, "sites": [["Nd", "3a", 0, 0, 0], ["Al", "3b", 0, 0, 0.5], ["H", "18h", 0.1192, 0.8808, 0.6762]], "relaxed_in": "r²SCAN", "starting_structure": "a calculated one from the Materials Project"}, "ground_state": {"method": "r²SCAN", "program": "our DFT code", "energy_above_hull_meV_per_atom": 0, "magnetic_order_without_4f_moments": "none"}, "notes_on_the_results": {"notes": ["There are imaginary modes at 1 of the 13 wavevectors that were calculated. The lowest calculated mode is 143i cm⁻¹ at Γ. It has 100% of its kinetic energy on H, and moves the atoms mostly perpendicular to c. H moves furthest. So the crystal would distort at 0 K, unless zero-point motion prevents it. Heat can make such a structure stable, which harmonic phonons can't show.", "The optical frequencies at Γ are without the shift of the longitudinal modes, which takes none above the highest.", "The sums over the modes don't count as values, since they need every mode to be real. With every imaginary mode taken as a real one of the same size, the sums over the zone give a mean frequency of 839 cm⁻¹, a zero-point energy of 156.1 meV per atom, and at 298 K an entropy of 9.9 and a heat capacity of 10.1 J/(K·mol of atoms). The lowest gap in the spectrum runs from 1184 to 1347 cm⁻¹."]}, "run_times": {"this_property": ["Our DFT code, r²SCAN single point, 9 runs (8 atoms, 8×8×8 k-mesh): 7 to 17 s each on 4 vCPUs (AMD EPYC), summing to 2.1 min.", "Our DFT code, r²SCAN single point, 84 runs: from 9 s (16 atoms, 256 k-points) to 29 s (32 atoms, 128 k-points) on 16 vCPUs, summing to 24 min.", "Our DFT code, r²SCAN DFPT permittivity and Born charges with their ground state (8 atoms, 128 k-points, 128-point k-mesh for the field's response in a reduced basis, 768-point k-mesh for the sum of the electric susceptibility): 25 s on 4 vCPUs (AMD EPYC).", "phonopy, phonon spectrum and thermal properties from given force constants (8 atoms): 4 s on 4 vCPUs (AMD EPYC).", "phonopy, phonon density of states from given force constants (8 atoms): 3 s on 4 vCPUs (AMD EPYC).", "phonopy, phonon dispersion from given force constants (8 atoms): 3 s on 4 vCPUs (AMD EPYC).", "Together these used 6.6 vCPU-hours."]}}